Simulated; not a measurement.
{"formula": "Cs2PCl6", "space_group": "Fm-3m", "property": "magnetic ground state among collinear orders", "method": {"name": "r²SCAN+rVV10", "program": "dft", "known_error": "On insulators without a U in our tests, it told rightly whether a magnet has a net moment or is an antiferromagnet in 124 of 135, missed measured ordered moments by 0.4 μB on average, and gave an order to 9 of 22 that really have none. Its competing phases and elements may have used any of our builds. Put on one zero, their energies agreed within 0.13 meV per atom in nine of ten, but about one magnetic run in fifty ended in another state."}, "notes": ["The moments are spins alone, and a site's is that within a sphere whose radius is about 0.4 of its atom's shortest bond."], "caution": "Some of these results are doubtful; see the notes after them.", "structure": {"cell": {"a": 10.088}, "sites": [["Cs", "8c", 0.25, 0.25, 0.25], ["P", "4a", 0, 0, 0], ["Cl", "24e", 0.2275, 0, 0]], "relaxed_in": "r²SCAN+rVV10", "starting_structure": "a calculated one from the Alexandria database"}, "values": {"magnetic_order": "antiferromagnetic", "kind_of_order_is_decided_in_this_method": true, "net_moment_μB_per_formula_unit": 0.0, "site_moments_μB": {"P": [0.21, -0.21], "Cl": [0.08, -0.08]}, "list_of_orders": [{"order": "the ground state's order (spins opposed in 2/3 of the P–P pairs at 7.13 Å)", "energy_meV_per_magnetic_atom": -25}, {"order": "spins opposed in half of the P–P pairs at 7.13 Å", "energy_meV_per_magnetic_atom": -18.0}, {"order": "parallel spins", "energy_meV_per_magnetic_atom": 0}, {"order": "no moments", "energy_meV_per_magnetic_atom": 19.1}]}, "ground_state": {"method": "r²SCAN+rVV10", "program": "dft", "energy_above_hull_meV_per_atom": 0}, "notes_on_the_results": {"notes": ["By their coarse meshes of k-points, the list's energies can be several meV off.", "Spins are opposed in 2/3 of the P–P pairs at 7.13 Å and in none at 10.09 Å. The spins form alternating (100) layers, 5.0 Å apart.", "This is the lowest state found from four collinear starts. The list's distances and energies, per P, are from rougher runs with fewer k-points, on the structure relaxed from parallel spins. With the full k-points, and relaxed only where that promised a gain, this state lies 25 meV per P below parallel spins. Relaxing this order promised next to no gain, so its structure is the one to which the parallel start relaxed.", "In r²SCAN+rVV10, a gap as narrow as this crystal's is often half the real one, or less."]}}